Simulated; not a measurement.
{"formula": "Y5Zr4Co4", "space_group": "I4/m", "property": "relaxed structure and formation energy", "method": {"name": "r²SCAN", "program": "dft", "known_error": "On magnetic metals in our tests, it missed measured formation enthalpies by 0.08 eV per atom and volumes by 2% on average. Its competing phases and elements may have used any of our builds. Put on one zero, their energies agreed within 0.13 meV per atom in nine of ten, but about one magnetic run in fifty ended in another state."}, "notes": ["A learned potential took the relaxation's first steps, and DFT finished it. No distortion of lower symmetry was looked for, except any that an order of spins or orbitals brings, so the crystal may be unstable against one.", "The hull is built from a list of measured and predicted phases of these elements, in the same method. Most of those were relaxed by a learned potential and then loosely by DFT, which in a few left the potential's cell as it was.", "In our tests the cohesive energies of 22 transition metals missed by 0.4 eV per atom on average, and a compound carries its elements' errors in proportion.", "The states at the Fermi level are averaged over about 0.1 eV.", "A label such as Y1 counts that element's sites, in the structure's order.", "The formation energy is relative to hcp Y (ferromagnetic in r²SCAN, unlike the real metal; the moments lower that metal by about 40 meV per Y atom), ω-Zr (lower in r²SCAN than its usual form) and ferromagnetic fcc Co (lower in r²SCAN than its usual form).", "Our list of phases has no other structure of this formula, so none was compared.", "r²SCAN puts the magnetic metals Cr, Fe and Co too low in energy beside many of their compounds, so one that has been made can seem unstable, most of all where that element is among its competing phases. In our tests, the formation energies of CoSb, Co₂P, Zr₂Co, HfCo₂, FeGe, FeSi and Cr₃Si lay about 0.1 to 0.2 eV per atom above measured ones, but those of Pt's alloys with Cr or Fe (CrPt₃, FePt, FePt₃ and Fe₃Pt) lay about as far below.", "r²SCAN can give a metal moments that are too large, or that the real one lacks, and can choose the wrong order."], "structure": {"cell": {"a": 12.932, "c": 3.481}, "sites": [["Y", "2a", 0, 0, 0], ["Y", "8h", 0.2974, 0.3649, 0], ["Zr", "8h", 0.1311, 0.5648, 0], ["Co", "8h", 0.0417, 0.2209, 0]], "relaxed_in": "r²SCAN", "before_relaxation": {"source": "a calculated one from the Alexandria database", "space_group": "I4/m", "cell": {"a": 12.648, "c": 3.564}, "sites": [["Y", "2a", 0, 0, 0], ["Y", "8h", 0.3011, 0.3677, 0], ["Zr", "8h", 0.1279, 0.571, 0], ["Co", "8h", 0.0458, 0.2333, 0]]}}, "values": {"formation_energy_eV_per_atom": -0.042, "energy_above_hull_meV_per_atom": 154, "cohesive_energy_eV_per_atom": 4.83, "band_gap_eV": 0.0, "states_at_fermi_level_per_eV_per_atom": 0.64, "unenhanced_sommerfeld_coefficient_mJ_per_K2_per_mol_of_atoms": 1.5, "density_g_per_cm3": 5.96, "volume_Å3_per_atom": 22.39, "magnetic_order": "ferromagnetic", "kind_of_order_is_decided_in_this_method": true, "net_moment_μB_per_formula_unit": 3.34, "dimensions_of_bonding": 3, "is_polar": false, "nearest_neighbours_Å": {"Zr–Co": 2.6, "Y–Co": 2.88}, "neighbours": {"Y1": "4 Co at 2.91 Å and 10 Y (2 at 3.48 and 8 at 3.60 Å)", "Y2": "4 Co (2 at 2.88 and 2 at 2.93 Å), 4 Zr (1 at 3.36, 2 at 3.47 and 1 at 3.51 Å) and 6 Y (2 at 3.48, 2 at 3.60 and 2 at 3.66 Å)", "Zr": "2 Co at 2.60 Å (84° apart), 7 Zr (4 at 3.19, 2 at 3.48 and 1 at 3.78 Å) and 4 Y (1 at 3.36, 2 at 3.47 and 1 at 3.51 Å) [1 more Co at 3.56 Å]", "Co": "2 Zr at 2.60 Å (84° apart) and 5 Y (2 at 2.88, 1 at 2.91 and 2 at 2.93 Å)"}, "shortest_distances_of_other_pairs_Å": {"Co–Co": 3.48}, "lowest_mixture_of_other_formulas": [{"formula": "ZrCo", "space_group": "Pm-3m", "share_of_atoms": 0.615, "formation_energy_eV_per_atom": -0.318, "structure_is_from": "the Materials Project"}, {"formula": "Y", "share_of_atoms": 0.385}], "energy_above_that_mixture_meV_per_atom": 154}, "run_times": {"relaxation_and_ground_state": ["The learned potential PET-OMat, first guess at the structure, which DFT may not use (13 atoms): 11 s on 4 vCPUs (Intel Xeon).", "r²SCAN single point, 2 runs (13 atoms): 24 s (40 k-points, spin-polarised) and 27 s (135 k-points, light settings) on 4 vCPUs (Intel Xeon).", "r²SCAN single point, 15 runs (spin-polarised): from 9 s (13 atoms, 135 k-points, light settings) to 2.5 min (52 atoms, 48 k-points, light settings) on 16 vCPUs, summing to 9.5 min.", "r²SCAN relaxation (13 atoms, 135 k-points, spin-polarised, 7 steps): 24 s on 16 vCPUs (AMD EPYC).", "r²SCAN single point with band energies (13 atoms, 324 k-points, bands at 114 k-points, spin-polarised): 38 s on 16 vCPUs (AMD EPYC).", "Together these used 2.9 vCPU-hours."]}}